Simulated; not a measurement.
{"formula": "HfF4", "space_group": "C2/c", "property": "electric field gradients and quadrupole couplings", "method": {"name": "r²SCAN", "program": "dft", "known_error": "In our tests on 74 crystals, 83 quadrupole couplings of various elements lay typically 10% from the measured ones, and within 25% four times in five, though small ones can be far off."}, "notes": ["The gradients are for atoms at rest. Vzz is the tensor's principal value of largest size. A coupling is the size of eQVzz/h, for the isotope's tabulated quadrupole moment Q (Stone, IAEA, INDC(NDS)-0833, 2021). A site's number counts its element's sites in the structure's order.", "Spin–orbit coupling is left out, which can move the gradients at and beside Hf. In our tests it moved some heavy elements' by next to nothing, and Bi's in Bi₂Se₃ by over half.", "The remaining notes are on the crystal's structure and ground state.", "A real form can lie above another if it is made at high pressure or temperature. DFT can also misrank two forms, as r²SCAN puts rutile above anatase, and hcp Co above bcc.", "The gap of a halide in r²SCAN is typically 25 to 35% too narrow, by our tests."], "structure": {"cell": {"a": 11.754, "b": 9.912, "c": 7.68, "beta": 126.14}, "sites": [["Hf", "4e", 0, 0.2142, 0.25], ["Hf", "8f", 0.2054, 0.4287, 0.8333], ["F", "4c", 0.25, 0.25, 0], ["F", "4e", 0, 0.6072, 0.25], ["F", "8f", 0.1094, 0.2921, 0.5751], ["F", "8f", 0.1171, 0.0536, 0.4555], ["F", "8f", 0.1183, 0.3796, 0.2826], ["F", "8f", 0.1233, 0.1535, 0.1504], ["F", "8f", 0.212, 0.4706, 0.1063]], "relaxed_in": "r²SCAN", "starting_structure": "a measured one from the Crystallography Open Database"}, "values": {"sites": {"Hf1": {"Vzz_1e21_V_per_m2": 20.3, "asymmetry": 0.37, "Vzz_axis": "at 66° to its shortest bond (to F)", "isotope": "177Hf", "quadrupole_coupling_size_MHz": 1656, "highest_NQR_line_MHz": 350}, "Hf2": {"Vzz_1e21_V_per_m2": 19.7, "asymmetry": 0.28, "Vzz_axis": "at 75° to its shortest bond (to F)", "isotope": "177Hf", "quadrupole_coupling_size_MHz": 1603, "highest_NQR_line_MHz": 341}, "F1": {"Vzz_1e21_V_per_m2": 10.7, "asymmetry": 0.46}, "F2": {"Vzz_1e21_V_per_m2": 11.4, "asymmetry": 0.05}, "F3": {"Vzz_1e21_V_per_m2": 11.4, "asymmetry": 0.16}, "F4": {"Vzz_1e21_V_per_m2": 11.0, "asymmetry": 0.25}, "F5": {"Vzz_1e21_V_per_m2": 11.3, "asymmetry": 0.39}, "F6": {"Vzz_1e21_V_per_m2": 11.3, "asymmetry": 0.27}, "F7": {"Vzz_1e21_V_per_m2": 11.2, "asymmetry": 0.33}}}, "ground_state": {"method": "r²SCAN", "program": "dft", "energy_above_hull_meV_per_atom": 6, "magnetic_order": "none"}, "notes_on_the_results": {"notes": ["The remaining notes are on the crystal's structure and ground state.", "The crystal lies 6 meV per atom above another structure of this formula, one built by analogy with a form of ZrF₄, in space group P4_2/m."]}, "run_times": {"this_property": ["r²SCAN single point with electric field gradients (30 atoms, 120 k-points): 15 s on 16 vCPUs (AMD EPYC)."]}}